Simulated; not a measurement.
{"formula": "C16H6O8Pb2", "space_group": "C2/m", "property": "relaxed structure and formation energy", "method": {"name": "r²SCAN+rVV10", "program": "our DFT code", "known_error": "On molecular and organic crystals with hydrogen in our tests, none with a Hubbard U, it put 14 formation energies 0.1 eV per atom below their measured enthalpies, and made volumes 5% too small, on average. Its competing phases and elements may have used any of our builds. Put on one zero, their energies agreed within 0.13 meV per atom in nine of ten, but about one magnetic run in fifty ended in another state."}, "notes": ["The values with spin–orbit coupling rest on a further run, with no atom moved. All the others leave it out. In our tests on six compounds, our DFT code and VASP differed by 0.01 eV per atom on average in the coupling's effect on the formation energy.", "The hull is built from a list of measured and predicted phases of these elements, in the same method. Most of those were relaxed by a learned potential and then loosely by DFT, which in a few left the potential's cell as it was.", "Without spin–orbit coupling, which lowers free atoms of Tl, Pb, Bi and Po, the cohesive energy is too high.", "An organic compound can lie far above the hull and still keep, since its bonds change only over high barriers.", "The groups are judged by their atoms' distances, and leave out bonds to metals.", "A label such as H1 counts that element's sites, in the structure's order.", "The formation energy is relative to fcc Pb, H₂ molecules, graphite and O₂ molecules.", "Our list of phases has no other structure of this formula, so none was compared.", "The gap in r²SCAN+rVV10 is typically 20 to 30% too narrow, by our tests."], "structure": {"cell": {"a": 9.13, "b": 18.686, "c": 4.608, "beta": 117.89}, "sites": [["Pb", "4g", 0, 0.2254, 0], ["H", "4i", 0.113, 0, 0.396], ["H", "8j", 0.0911, 0.3847, 0.7246], ["C", "4i", 0.1986, 0, 0.6556], ["C", "4i", 0.4344, 0, 0.3263], ["C", "8j", 0.1305, 0.4361, 0.8449], ["C", "8j", 0.1889, 0.1323, 0.6407], ["C", "8j", 0.2466, 0.4358, 0.1757], ["O", "8j", 0.1202, 0.1274, 0.3308], ["O", "8j", 0.2047, 0.1908, 0.7917]], "relaxed_in": "r²SCAN+rVV10", "before_relaxation": {"source": "a measured one from the Crystallography Open Database", "space_group": "C2/m", "cell": {"a": 9.391, "b": 18.847, "c": 4.674, "beta": 119}, "sites": [["Pb", "4g", 0, 0.2232, 0], ["H", "4i", 0.1089, 0, 0.4051], ["H", "8j", 0.074, 0.385, 0.7072], ["C", "4i", 0.2018, 0, 0.6651], ["C", "4i", 0.4388, 0, 0.3286], ["C", "8j", 0.1205, 0.4355, 0.8372], ["C", "8j", 0.1956, 0.1357, 0.6478], ["C", "8j", 0.239, 0.4355, 0.169], ["O", "8j", 0.1223, 0.1337, 0.33], ["O", "8j", 0.2191, 0.192, 0.8261]]}}, "values": {"formation_energy_eV_per_atom": -0.533, "energy_above_hull_meV_per_atom": 172, "cohesive_energy_eV_per_atom": 5.73, "band_gap_eV": 2.63, "gap_is_direct": true, "least_direct_gap_eV": 2.63, "density_g_per_cm3": 3.54, "volume_Å3_per_atom": 10.86, "magnetic_order": "none", "formation_energy_with_spin_orbit_eV_per_atom": -0.513, "band_gap_with_spin_orbit_eV": 2.62, "least_direct_gap_with_spin_orbit_eV": 2.62, "covalent_groups_of_non_metals_per_formula_unit": {"C16H6O8": 1}, "dimensions_of_bonding": 2, "is_polar": false, "nearest_neighbours_Å": {"H–C": 1.08, "C–O": 1.27, "C–C": 1.39, "Pb–O": 2.31}, "neighbours": {"Pb": "6 O (2 at 2.31, 2 at 2.55 and 2 at 2.87 Å) [2 more O at 3.29 Å]", "H1 and H2": "1 C at 1.08 Å", "C1 and C3": "1 H at 1.08 Å and 2 C at 1.39 to 1.40 Å (C–C–C 119 to 122°)", "C2 and C5": "3 C at 1.39 to 1.49 Å", "C4": "2 O at 1.27 Å (123° apart) and 1 C at 1.49 Å", "O1": "1 C at 1.27 Å and 1 Pb at 2.31 Å (C–O–Pb 121°)", "O2": "1 C at 1.27 Å and 2 Pb at 2.55 and 2.87 Å"}, "shortest_distances_of_other_pairs_Å": {"Pb–C": 3.15}, "lowest_mixture_of_other_formulas": [{"formula": "C", "share_of_atoms": 0.453}, {"formula": "H2O", "space_group": "R-3", "share_of_atoms": 0.234, "formation_energy_eV_per_atom": -1.067, "structure_is_from": "the Materials Project"}, {"formula": "Pb3(CO3)2(OH)2", "space_group": "C2", "share_of_atoms": 0.234, "formation_energy_eV_per_atom": -1.428, "structure_is_from": "our own calculations"}, {"formula": "PbCO3", "space_group": "Pnma", "share_of_atoms": 0.078, "formation_energy_eV_per_atom": -1.531, "structure_is_from": "the Materials Project"}], "energy_above_that_mixture_meV_per_atom": 172}, "measured": ["Measured at 298 K: a = 9.391 Å, b = 18.847 Å, c = 4.674 Å and β = 119.00° (Chen et al., Chemical communications (Cambridge, England), 2021; COD 7127529). The relaxed volume is 4.0% smaller. In the measured cell, the relaxed fractional coordinates put every atom within 0.16 Å of its measured place.", "Measured: volume 11.31 Å³/atom (298 K, diffraction)."], "notes_on_the_results": {"notes": ["DFT reaches this structure both by itself and after a learned potential has taken the relaxation's first steps. No distortion of lower symmetry was looked for, except any that an order of spins or orbitals brings, so the crystal may be unstable against one.", "Through its 6 O, Pb shares edges with 2 Pb. That count leaves out C.", "The strongest bonds, judged by their lengths, form layers, and the shortest contact between those is O–O at 2.79 Å.", "No moments survive from a start with parallel spins.", "The band gap is direct, at the zone-boundary point k = (0.5, 0.5, −0.5). Here k is in the reciprocal axes of the conventional cell."]}, "run_times": {"relaxation_and_ground_state": ["The learned potential PET-MAD, first guess at the structure, which DFT may not use (32 atoms): 22 s on 4 vCPUs (AMD EPYC).", "Our DFT code, r²SCAN+rVV10 single point, 2 runs (32 atoms, 36 k-points, spin-polarised): 9 to 11 s each on 16 vCPUs (AMD EPYC).", "Our DFT code, r²SCAN+rVV10 single point (32 atoms, 24 k-points): 12 s on 4 vCPUs (AMD EPYC).", "Our DFT code, r²SCAN+rVV10 relaxation, 4 runs (32 atoms): from 10 s (24 k-points, 4 steps) to 15 s (36 k-points, 10 steps) on 16 vCPUs (AMD EPYC), summing to 51 s.", "Our DFT code, r²SCAN+rVV10 single point with band energies, 3 runs (32 atoms, 36 k-points): from 10 s (bands at 33 k-points) to 15 s (bands at 99 k-points) on 16 vCPUs (AMD EPYC), summing to 36 s.", "Our DFT code, r²SCAN+rVV10+SOC single point with band energies (32 atoms, 24 k-points, bands at 12 k-points): 21 s on 16 vCPUs (AMD EPYC).", "Together these used 36 vCPU-minutes."]}}